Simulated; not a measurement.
{"formula": "U2PtCu3Si4", "space_group": "P-4m2", "property": "electric field gradients and quadrupole couplings", "method": {"name": "r²SCAN", "program": "dft", "known_error": "These runs use the DFT code's usual PAW data, as the ground state did."}, "notes": ["The gradients are for atoms at rest. Vzz is the tensor's principal value of largest size. A coupling is the size of eQVzz/h, for the isotope's tabulated quadrupole moment Q (Stone, IAEA, INDC(NDS)-0833, 2021). A site's number counts its element's sites in the structure's order.", "Spin–orbit coupling is left out, which can move the gradients at and beside U and Pt. In our tests it moved some heavy elements' by next to nothing, and Bi's in Bi₂Se₃ by over half.", "We haven't compared a gradient at Pt with measurement, so the known error doesn't cover it.", "The remaining notes are on the crystal's structure and ground state.", "A partly filled 5f shell has several states in r²SCAN, and a calculation can end in one that is up to 0.1 eV per atom above the lowest, with another gap and another ranking of the magnetic orders. In our tests, r²SCAN's volumes for metals with moments on uranium ran from 4% too small to 7% too large.", "DFT can miss strong correlation in the 5f bands of uranium, so the real states at the Fermi level may be quite different.", "r²SCAN can give a metal moments that are too large, or that the real one lacks, and can choose the wrong order."], "caution": "The crystal's structure or ground state is in some doubt; see the notes after the results.", "structure": {"cell": {"a": 4.007, "c": 10.123}, "sites": [["U", "2g", 0, 0.5, 0.2547], ["Pt", "1a", 0, 0, 0], ["Cu", "1b", 0.5, 0.5, 0], ["Cu", "1c", 0.5, 0.5, 0.5], ["Cu", "1d", 0, 0, 0.5], ["Si", "2g", 0, 0.5, 0.6308], ["Si", "2g", 0, 0.5, 0.8654]], "relaxed_in": "r²SCAN", "starting_structure": "a guess, made by putting other elements into another crystal's structure, and relaxing or resizing it with learned potentials"}, "values": {"sites": {"U": {"Vzz_1e21_V_per_m2": null}, "Pt": {"Vzz_1e21_V_per_m2": -13.4, "asymmetry": 0.0, "Vzz_axis": "along c"}, "Cu1": {"Vzz_1e21_V_per_m2": 0.26, "asymmetry": 0.69, "isotope": "63Cu", "quadrupole_coupling_size_MHz": 1.38, "highest_NQR_line_MHz": 0.743}, "Cu2": {"Vzz_1e21_V_per_m2": -2.48, "asymmetry": 0.14, "isotope": "63Cu", "quadrupole_coupling_size_MHz": 13.2, "highest_NQR_line_MHz": 6.62}, "Cu3": {"Vzz_1e21_V_per_m2": -2.14, "asymmetry": 0.0, "isotope": "63Cu", "quadrupole_coupling_size_MHz": 11.4, "highest_NQR_line_MHz": 5.69}, "Si1": {"Vzz_1e21_V_per_m2": 2.32, "asymmetry": 0.42}, "Si2": {"Vzz_1e21_V_per_m2": 2.14, "asymmetry": 0.6}}}, "ground_state": {"method": "r²SCAN", "program": "dft", "energy_above_hull_meV_per_atom": 4, "magnetic_order": "antiferromagnetic"}, "notes_on_the_results": {"notes": ["In 10²¹ V/m², Vzz comes out as +9.53 (asymmetry 0.23) at U. That isn't given as a value, since the f shell may be partly filled, and this calculation can't be relied on for which of its orbitals are filled.", "By Löwdin's projections in the DFT code, Pt's d orbitals hold 8.97 electrons, and dxy + dx²−y² − (dxz + dyz)/2 − dz² is +0.08, with z along the axis of Vzz. These counts move charge from anions to cations, so they compare only between sites with like neighbours, and to about 0.03 electron. A positive imbalance makes Vzz more positive, but uneven p orbitals, which aren't counted, often outweigh it.", "The gradient at Pt is what is left of large parts that cancel.", "At Cu1, Cu2, Cu3, Si1 and Si2, a coarser mesh of k-points may change the gradient by up to a quarter, or by 0.04 × 10²¹ V/m² where it is small.", "The gradients are those of the magnetic state, whose order, uneven filling of the orbitals or slight distortion can give a site a gradient or an asymmetry that the structure's symmetry forbids. Where it makes a site's atoms differ, the largest is given. Vzz runs from −13.4 to −12.2 at Pt and from −2.14 to −2.00 at Cu3. An NQR line leaves out the hyperfine field of that order, which would split it.", "The remaining notes are on the crystal's structure and ground state.", "The ground state's moments on uranium are the spins alone, without the orbital moments that spin–orbit coupling brings. The real moments on uranium, and their order, may be quite different, and in many such metals they vanish."]}, "run_times": {"this_property": ["r²SCAN single point with electric field gradients (40 atoms, 150 k-points, spin-polarised): 6.8 min on 16 vCPUs (Intel Xeon).", "r²SCAN single point with electric field gradients on a coarser k-mesh as a check (40 atoms, 100 k-points, spin-polarised): 7.0 min on 16 vCPUs (Intel Xeon).", "r²SCAN single point (40 atoms, 144 k-points, spin-polarised): 6.5 min on 16 vCPUs (Intel Xeon).", "Together these used 5.4 vCPU-hours."]}}